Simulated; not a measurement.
{"formula": "Rh3AuAl4", "space_group": "P4/mmm", "property": "optical response and colour of a metal", "method": {"name": "r²SCAN", "program": "dft", "known_error": "In our tests on 21 metals, its reflectance near 633 nm missed the measured one by 4 percentage points in the median, but by 19 to 28 in copper, TiN and AuAl₂, and in an earlier test by 38 in VN."}, "notes": ["The spectrum is that of independent particles, without local fields or spin–orbit coupling. The free electrons' damping isn't calculated, but taken as 0.1 eV. The transitions between bands are smeared by 0.1 eV, and their lifetimes, which would smooth peaks and dips, are left out.", "A reflectance is a flat surface's at normal incidence, and the colour is that of its mirror reflection in daylight. They and ε are means over polarisations. The film is free-standing and has that mean ε, and the sunlight is AM1.5G. The sphere is far smaller than the wavelength, and a value for a range is a mean over photon energy.", "The lowest plasmon is taken as the first energy at which ε₁ rises through zero with an ε₂ under 2, or under 5 if that zero is sharp. The strongest peak of energy loss can lie far higher. Over 8 eV ε₁ often grazes zero, so the plasmon can be many eV wide, and another zero could have counted. Its energy hasn't been tested against measurement."], "structure": {"cell": {"a": 2.974, "c": 12.595}, "sites": [["Rh", "1a", 0, 0, 0], ["Rh", "2g", 0, 0, 0.24], ["Au", "1b", 0, 0, 0.5], ["Al", "2h", 0.5, 0.5, 0.1195], ["Al", "2h", 0.5, 0.5, 0.3573]], "relaxed_in": "r²SCAN", "starting_structure": "a calculated one from the Alexandria database"}, "values": {"unscreened_plasma_energy_of_free_electrons_eV": 5.23, "least_unscreened_plasma_energy_over_polarisations_eV": 5.1, "polarisation_of_plasmon_and_onset": "none, as they are those of the mean ε", "lowest_plasmon_eV": 19.26, "interband_onset_eV": null, "reflectance_percent": {"450 nm": 47, "550 nm": 51, "633 nm": 58, "650 nm": 60}, "permittivity_at_633_nm": {"ε1": -7.0, "ε2": 13}, "interband_ε2": {"0.5 eV": 38, "0.75 eV": 36, "1 eV": 35, "1.25 eV": 29, "1.5 eV": 21, "2 eV": 13, "3 eV": 8.9, "5 eV": 5.3}, "plasmonic_quality_−ε1/ε2_at_633_nm": 0.52, "colour_CIELAB": {"L*": 77, "a*": 3, "b*": 5, "C*": 6}, "sunlight_absorbed_by_an_opaque_piece_percent": 39, "daylight_through_a_10_nm_film_percent": 35, "width_of_hyperbolic_range_eV": 0.0, "absorption_of_a_small_sphere_in_water_um2_per_um3": {"400 to 700 nm": 22, "700 to 1350 nm": 5.7}, "mean_interband_ε2_from_800_to_2500_nm": 32}, "ground_state": {"method": "r²SCAN", "program": "dft", "energy_above_hull_meV_per_atom": 42, "magnetic_order": "none"}, "notes_on_the_results": {"notes": ["The free electrons' plasma energy is 5.23 eV (5.1 across c and 5.5 along c). The mean ε₁ first rises through zero at 2.92 eV, but with an ε₂ of 9.2 that is too damped to count as a plasmon. The lowest zero that is sharp, or has little loss, is the plasmon at 19.26 eV.", "The mean ε₂ of the transitions between bands is already over 1 at 0.3 eV, the lowest energy that is looked at, so no onset is given. A clear window, in which it stays under 1 just above the plasmon, is looked for only where the plasmon lies under 5 eV.", "At 633 nm, by axis, ε is −3.3 + 12i across c and −14 + 16i along c. Depending on the polarisation, it reflects 52% across c and 71% along c, a contrast of 19 points.", "The absorption of a small sphere of it in water has no strong, clear peak between 0.5 and 5 eV, but rises to 53 μm² per μm³ by 5 eV. The sphere's plasmon needs ε₁ near −3.5 and a small ε₂.", "From 2.23 eV to 3.21 eV, ε₁ is negative for one polarisation and positive for another, and that is the widest of several such stretches. But to count as hyperbolic it has to be larger in size than ε₂ in both, and no such range is 0.05 eV wide. Within that stretch it comes nearest at 2.84 eV, where ε is 1.7 + 11i across c and −4.3 + 6.3i along c."]}, "run_times": {"this_property": ["r²SCAN single point with independent-particle optics (8 atoms, 512 k-points, 128-point k-mesh for the optics, 93 bands, k·p interpolation between the k-points): 46 s on 4 vCPUs (AMD EPYC)."]}}